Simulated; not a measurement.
{"formula": "Y4SiSe2", "space_group": "Cmcm", "property": "magnetic ground state among collinear orders", "method": {"name": "r²SCAN+rVV10", "program": "dft", "known_error": "On metals with no moment on V to Ni or in an f shell in our tests, it told rightly whether a magnet has a net moment or is an antiferromagnet in 4 of 7, gave moments to 7 of 18 that have no magnetic order, and made weak magnets' moments several times too large. Its competing phases and elements may have used any of our builds. Put on one zero, their energies agreed within 0.13 meV per atom in nine of ten, but about one magnetic run in fifty ended in another state."}, "notes": ["The moments are spins alone, and a site's is that within a sphere whose radius is about 0.4 of its atom's shortest bond.", "A label such as Y1 counts that element's sites, in the structure's order."], "caution": "Some of these results are doubtful; see the notes after them.", "values": {"magnetic_order": "antiferromagnetic", "kind_of_order_is_decided_in_this_method": true, "net_moment_μB_per_formula_unit": 0.0, "site_moments_μB": {"Y1": [0.07, -0.07], "Y3": [0.1, -0.1]}, "list_of_orders": [{"order": "the ground state's order", "energy_meV_per_magnetic_atom": -6.5}, {"order": "parallel spins", "energy_meV_per_magnetic_atom": 0}, {"order": "no moments", "energy_meV_per_magnetic_atom": 1.9}]}, "structure": {"cell": {"a": 4.019, "b": 13.083, "c": 13.466}, "sites": [["Y", "4a", 0, 0, 0], ["Y", "4c", 0, 0.4522, 0.25], ["Y", "8f", 0, 0.2811, 0.6271], ["Si", "4c", 0, 0.106, 0.25], ["Se", "8f", 0, 0.3613, 0.064]], "relaxed_in": "r²SCAN+rVV10", "starting_structure": "a calculated one from the Alexandria database"}, "ground_state": {"method": "r²SCAN+rVV10", "program": "dft", "energy_above_hull_meV_per_atom": 90}, "notes_on_the_results": {"notes": ["By their coarse meshes of k-points, the list's energies can be several meV off.", "Spins are parallel out to 4.02 Å, and opposed in all of the Y3–Y3 pairs at 4.05 Å and in all of the Y1–Y3 pairs at 4.06 Å. The spins form alternating (120) layers, 1.7 Å apart. The pairs that Se bridges at over 140° are Y–Se–Y at 5.71 Å (179°), all opposed. Only some starts reach its moments, and DFT often gives such a metal moments that the real one lacks, so this one's may not be real.", "This is the lowest state found from eight collinear starts. The list's distances and energies, per magnetic atom, are from rougher runs with fewer k-points, on the structure relaxed from parallel spins. With the two compared states relaxed and with the full k-points, this state lies 6.6 meV per magnetic atom below parallel spins. The atoms that count as magnetic here are 3/4 of the Y."]}}